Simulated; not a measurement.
{"formula": "Zr2Ti4Co3C3", "space_group": "C2/c", "property": "Bader charges", "method": {"name": "r²SCAN, with Bader's analysis of the density", "program": "our DFT code", "known_error": "In our tests on over 100 crystals, our DFT code's and VASP's mean charges of an element differed by 0.01 e in the median, and by about 0.3 e at most, in perchlorates, where our DFT code's match a calculation with all the electrons."}, "notes": ["A Bader charge is not an oxidation state: in a salt it's usually smaller, and in an alloy it also counts how the atoms share the space.", "Our own script averages the atoms' charges, and gives any maximum of the density on a bond between two like atoms of a non-metal or metalloid to those atoms.", "Electrons between the atoms, as in an electride, count as an atom's unless the density has a maximum there.", "The remaining notes are on the crystal's structure and ground state.", "r²SCAN puts the magnetic metals Cr, Fe and Co too low in energy beside many of their compounds, so one that has been made can seem unstable, most of all where that element is among its competing phases.", "r²SCAN can give a metal moments that are too large, or that the real one lacks, and can choose the wrong order."], "values": {"mean_charges_e": {"Zr": 1.7, "Ti": 1.48, "Co": -1.08, "C": -2.03}, "mean_basin_volumes_Å3": {"Zr": 13.8, "Ti": 9.2, "Co": 18.1, "C": 12.8}}, "structure": {"cell": {"a": 9.264, "b": 5.344, "c": 13.083, "beta": 103.9}, "sites": [["Zr", "8f", 0.0435, 0.0824, 0.886], ["Ti", "8f", 0.1135, 0.4132, 0.0894], ["Ti", "8f", 0.2215, 0.4183, 0.4106], ["Co", "4e", 0, 0.4172, 0.25], ["Co", "8f", 0.2501, 0.3341, 0.7502], ["C", "4c", 0.25, 0.25, 0], ["C", "8f", 0.0841, 0.2523, 0.4999]], "relaxed_in": "r²SCAN", "starting_structure": "a calculated one from the Open Quantum Materials Database"}, "ground_state": {"method": "r²SCAN", "program": "our DFT code", "energy_above_hull_meV_per_atom": 120, "magnetic_order": "antiferromagnetic"}, "run_times": {"this_property": ["Our DFT code, r²SCAN single point with Bader charges (24 atoms, 288 k-points, spin-polarised): 5.2 min on 16 vCPUs (AMD EPYC)."]}}